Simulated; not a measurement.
{"material": "Cd(0001) on Sr-ended SrZrO₃(101) (orthorhombic perovskite structure)", "family": "metal films on oxides and halides", "design": {"metal": "Cd(0001)", "substrate": "SrZrO3(101):Sr"}, "interface": "Cd(0001) on Sr-ended SrZrO₃(101) (orthorhombic perovskite structure)", "metal_structure": "hcp", "model": "A clean film on a clean face, at 0 K. It is strained to a common cell with at least six of its atoms to a layer, and never to a smaller one or a multiple of that, even where the two lattices match, so it usually meets the face at many different sites. The work of adhesion is the work to part them, or twice the metal's surface energy if that is less. The contact angle follows from it by the Young–Dupré equation.", "method": "r²SCAN+rVV10 with PAW at 450 eV, in the DFT code. The learned potential PET-MAD searched for the face's reconstruction and the film's placing, and DFT relaxed the lowest that it found, with the ceramic's lower half held and the film's outer layers rigid. There is no dipole correction. Each material's crystal and surface energy, and an insulator's band edges, were calculated once beforehand, and aren't among this design's timed runs.", "check_against_measurements": {"summary": "The work of adhesion was compared with published wetting, mostly read at second hand (Harding 1970, Ogino 1973, Li 1992, Gladkikh 2015, and others). Nearly all is of liquid drops, whose works were divided by 0.78, the median ratio of the liquids' measured tensions to the calculated surface energies. On 46 pairs, changes were 0.73 J/m² off, against 0.84 for predicting none, but changes of substrate alone were no better than predicting none, and Fe, Co and Ni on silica came out about 1 J/m² too low. So the least change is supported only for a change of metal. A single contact angle, fitted to all pairs, does better, at 0.60. Pairs that reacted in the laboratory were left out, though some are allowed here, such as Ti on MgO. The angle was not scored, and the height and the barrier are unchecked. Three pairs that were found later, on Y₂O₃ and BaTiO₃, were missed by 0.4 to 0.6 J/m², and leave those figures nearly as they are. Only 16 of the listed crystals were compared, so the rest are unchecked, as are films of Sb, Bi and compounds.", "properties": {"work of adhesion": {"bar": "missed, with an error in a change of 0.73 J/m² where at most 0.45 was allowed, and 73% of signs right where 80% were needed", "least_change_taken_as_resolved": "0.8 J/m²"}}, "failed": {"a work of adhesion's change between two substrates": "an error in a change of 0.68 J/m², against a bar of 0.45 and 0.60 for predicting no change"}}, "warnings": ["This face's ending names its highest atoms, or an ionic crystal's highest cation, which needn't make up its whole outer plane."], "work_of_adhesion_J_per_m2": 0.68, "work_to_part_J_per_m2": 0.68, "work_to_part_before_sides_relax_J_per_m2": 0.96, "work_to_part_by_PET_MAD_J_per_m2": 0.47, "given_back_as_sides_relax_J_per_m2": {"film": 0.21, "ceramic": 0.07}, "contact_angle_degrees": 62, "metal_surface_energy_J_per_m2": 0.46, "ceramic_surface_energy_mean_of_both_faces_J_per_m2": 1.44, "first_layer_above_highest_ceramic_atom_angstrom": 2.83, "first_layer_to_nearest_ceramic_atom": {"Cd–Sr": {"least_angstrom": 3.38, "mean_angstrom": 3.52, "film_atoms": 17, "film_atoms_near_the_least": 17, "near_means_within_angstrom": 0.35}, "Cd–O": {"least_angstrom": 2.32, "mean_angstrom": 3.38, "film_atoms": 17, "film_atoms_near_the_least": 6, "near_means_within_angstrom": 0.35}, "Cd–Zr": {"least_angstrom": 4.36, "mean_angstrom": 5.18, "film_atoms": 17, "film_atoms_near_the_least": 6, "near_means_within_angstrom": 0.35}}, "in_the_top_angstrom_of_a_cell_of_the_bare_face": "4 O and 4 Sr", "area_angstrom2": 134.3, "film_principal_strains": [0.0482, -0.0125], "angle_as_laid_between_film_shortest_in_plane_bond_and_face_shortest_repeat_degrees": 9.4, "k_mesh": [3, 2, 1], "electron_barrier_with_HSE06_edges_eV": 2.17, "ceramic_HSE06_gap_on_its_mesh_eV": 5.34, "barrier_range_over_the_middle_atoms_eV": 0.82, "barrier_definition": "The bulk's HSE06 conduction edge, lined up on the electrostatic potential at the slab's middle atoms, less the slab's r²SCAN+rVV10 Fermi level. The range is the span of those atoms' line-ups. That span is between single sites of a thin, relaxed slab, and isn't the mean's error. In 173 test designs the innermost atoms alone moved the mean by at most about 0.25 eV.", "bulk_HSE06_and_r2SCAN_edges_seconds_on_16_CPUs": 61, "crystals": ["SrZrO₃ is indexed in Pnma, with a = 5.824 Å, b = 8.187 Å, c = 5.776 Å, as DFT relaxed it. It started from the Crystallography Open Database's entry 1528398, which PET-MAD relaxed first."], "structure_relaxed_by_PET_MAD": {"cell_angstrom": [[0.0, -8.187, 0.0], [16.406, 0.0, 0.0], [0.0, 0.0, 28.964]], "elements": ["Sr", "Sr", "Sr", "Sr", "O", "O", "O", "O", "O", "O", "O", "O", "Sr", "Sr", "Sr", "Sr", "O", "O", "O", "O", "O", "O", "O", "O", "Zr", "Zr", "Zr", "Zr", "Zr", "Zr", "Zr", "Zr", "O", "O", "O", "O", "O", "O", "O", "O", "Sr", "Sr", "Sr", "Sr", "O", "O", "O", "O", "O", "O", "O", "O", "Sr", "Sr", "Sr", "Sr", "O", "O", "O", "O", "O", "O", "O", "O", "Zr", "Zr", "Zr", "Zr", "Zr", "Zr", "Zr", "Zr", "O", "O", "O", "O", "O", "O", "O", "O", "Cd", "Cd", "Cd", "Cd", "Cd", "Cd", "Cd", "Cd", "Cd", "Cd", "Cd", "Cd", "Cd", "Cd", "Cd", "Cd", "Cd", "Cd", "Cd", "Cd", "Cd", "Cd", "Cd", "Cd", "Cd", "Cd", "Cd", "Cd", "Cd", "Cd", "Cd", "Cd", "Cd", "Cd", "Cd", "Cd", "Cd", "Cd", "Cd", "Cd", "Cd", "Cd", "Cd", "Cd", "Cd", "Cd", "Cd", "Cd", "Cd", "Cd", "Cd", "Cd", "Cd", "Cd", "Cd", "Cd", "Cd", "Cd", "Cd", "Cd", "Cd", "Cd", "Cd", "Cd", "Cd", "Cd", "Cd", "Cd"], "positions_angstrom": [[14.434, -6.207, 11.954], [6.16, -6.127, 12.157], [9.862, -6.15, 12.134], [1.946, -6.132, 11.943], [12.662, -3.783, 12.039], [4.335, -3.699, 12.043], [12.599, -0.38, 12.043], [4.262, -0.306, 12.047], [16.225, -4.458, 12.033], [7.936, -4.482, 11.989], [16.325, -7.84, 12.049], [7.911, -7.792, 11.978], [10.529, -2.11, 11.848], [2.309, -2.043, 11.811], [14.494, -2.056, 11.808], [6.309, -1.984, 11.887], [8.49, -2.043, 10.441], [0.281, -2.05, 10.399], [10.321, -4.424, 10.354], [2.11, -4.414, 10.242], [10.313, -7.841, 10.331], [2.111, -7.827, 10.2], [12.771, -6.154, 10.158], [4.53, -6.124, 10.246], [8.254, 0.006, 10.03], [0.075, -0.015, 10.008], [8.249, -4.093, 10.036], [0.059, -4.089, 10.008], [12.34, -8.204, 10.029], [4.176, -8.192, 10.009], [12.363, -4.11, 10.028], [4.187, -4.06, 10.013], [11.953, -2.058, 9.742], [3.732, -2.035, 9.719], [14.422, -3.762, 9.728], [6.204, -3.734, 9.722], [14.423, -0.325, 9.781], [6.197, -0.352, 9.735], [16.204, -6.144, 9.65], [8.057, -6.137, 9.566], [10.238, -6.141, 8.07], [2.035, -6.141, 8.07], [14.284, -6.141, 8.014], [6.082, -6.141, 8.014], [8.586, -3.769, 7.916], [0.383, -3.769, 7.916], [8.586, -0.325, 7.916], [0.383, -0.325, 7.916], [12.092, -4.418, 7.914], [3.889, -4.418, 7.914], [12.092, -7.863, 7.914], [3.889, -7.863, 7.914], [14.596, -2.047, 7.815], [6.393, -2.047, 7.815], [10.456, -2.051, 7.576], [2.253, -2.051, 7.576], [12.546, -2.051, 6.148], [4.343, -2.051, 6.148], [14.458, -4.208, 6.286], [6.255, -4.208, 6.286], [14.457, -8.082, 6.282], [6.254, -8.082, 6.282], [8.42, -6.143, 6.198], [0.217, -6.143, 6.198], [12.399, -8.124, 5.964], [4.196, -8.124, 5.964], [8.329, -0.016, 5.985], [0.126, -0.016, 5.985], [8.323, -4.082, 5.985], [0.12, -4.082, 5.985], [12.395, -4.167, 5.963], [4.192, -4.167, 5.963], [16.303, -2.052, 5.69], [8.1, -2.052, 5.69], [10.363, -3.95, 5.731], [2.16, -3.95, 5.731], [10.367, -0.163, 5.724], [2.164, -0.163, 5.724], [12.426, -6.146, 5.5], [4.224, -6.146, 5.5], [3.768, -8.422, 14.407], [4.254, -3.548, 14.391], [6.532, -8.758, 15.375], [5.258, -6.04, 15.538], [7.169, -3.457, 15.144], [9.532, -0.718, 15.119], [8.332, -6.19, 15.449], [10.115, -3.588, 15.276], [12.503, -0.545, 14.367], [11.364, -6.293, 15.424], [12.87, -3.838, 14.372], [14.911, -1.898, 15.378], [14.339, -6.48, 15.412], [16.188, -4.358, 14.347], [18.127, -2.307, 15.285], [16.73, -7.959, 14.379], [2.209, -5.716, 15.37], [3.28, -1.777, 17.779], [4.163, -4.635, 17.953], [6.138, -2.302, 17.93], [5.178, -7.646, 18.052], [7.075, -5.132, 18.006], [9.062, -2.673, 17.957], [8.131, -8.036, 17.982], [10.017, -5.54, 18.052], [11.984, -3.125, 17.723], [11.041, -8.465, 17.888], [12.933, -6.02, 18.042], [14.827, -3.702, 17.866], [13.885, -0.746, 17.957], [15.877, -6.55, 17.924], [17.696, -4.152, 17.897], [16.77, -1.242, 17.816], [2.312, -7.131, 17.967], [3.597, -8.096, 20.678], [4.562, -2.798, 20.678], [6.492, -8.578, 20.678], [5.527, -5.688, 20.678], [7.457, -3.28, 20.678], [9.387, -0.872, 20.678], [8.422, -6.169, 20.678], [10.352, -3.761, 20.678], [12.282, -1.353, 20.678], [11.318, -6.651, 20.678], [13.248, -4.243, 20.678], [15.178, -1.835, 20.678], [14.213, -7.133, 20.678], [16.143, -4.725, 20.678], [18.073, -2.316, 20.678], [17.108, -7.614, 20.678], [2.632, -5.206, 20.678], [3.276, -1.674, 23.464], [4.241, -4.564, 23.464], [6.171, -2.156, 23.464], [5.206, -7.454, 23.464], [7.136, -5.046, 23.464], [9.066, -2.638, 23.464], [8.101, -7.935, 23.464], [10.031, -5.527, 23.464], [11.961, -3.119, 23.464], [10.996, -8.417, 23.464], [12.926, -6.009, 23.464], [14.856, -3.601, 23.464], [13.891, -0.711, 23.464], [15.821, -6.49, 23.464], [17.751, -4.082, 23.464], [16.786, -1.193, 23.464], [2.31, -6.972, 23.464]]}, "structure_relaxed_by_DFT": {"cell_angstrom": [[0.0, -8.187, 0.0], [16.406, 0.0, 0.0], [0.0, 0.0, 28.964]], "elements": ["Sr", "Sr", "Sr", "Sr", "O", "O", "O", "O", "O", "O", "O", "O", "Sr", "Sr", "Sr", "Sr", "O", "O", "O", "O", "O", "O", "O", "O", "Zr", "Zr", "Zr", "Zr", "Zr", "Zr", "Zr", "Zr", "O", "O", "O", "O", "O", "O", "O", "O", "Sr", "Sr", "Sr", "Sr", "O", "O", "O", "O", "O", "O", "O", "O", "Sr", "Sr", "Sr", "Sr", "O", "O", "O", "O", "O", "O", "O", "O", "Zr", "Zr", "Zr", "Zr", "Zr", "Zr", "Zr", "Zr", "O", "O", "O", "O", "O", "O", "O", "O", "Cd", "Cd", "Cd", "Cd", "Cd", "Cd", "Cd", "Cd", "Cd", "Cd", "Cd", "Cd", "Cd", "Cd", "Cd", "Cd", "Cd", "Cd", "Cd", "Cd", "Cd", "Cd", "Cd", "Cd", "Cd", "Cd", "Cd", "Cd", "Cd", "Cd", "Cd", "Cd", "Cd", "Cd", "Cd", "Cd", "Cd", "Cd", "Cd", "Cd", "Cd", "Cd", "Cd", "Cd", "Cd", "Cd", "Cd", "Cd", "Cd", "Cd", "Cd", "Cd", "Cd", "Cd", "Cd", "Cd", "Cd", "Cd", "Cd", "Cd", "Cd", "Cd", "Cd", "Cd", "Cd", "Cd", "Cd", "Cd"], "positions_angstrom": [[14.471, -6.226, 11.898], [6.198, -6.113, 12.066], [9.869, -6.144, 12.097], [1.964, -6.128, 11.913], [12.673, -3.774, 12.026], [4.35, -3.66, 12.028], [12.576, -0.43, 12.031], [4.231, -0.314, 12.037], [16.233, -4.465, 12.029], [7.966, -4.449, 11.988], [16.388, -7.827, 12.048], [7.949, -7.794, 11.976], [10.53, -2.121, 11.828], [2.321, -2.055, 11.791], [14.506, -2.067, 11.794], [6.321, -1.986, 11.848], [8.502, -2.037, 10.413], [0.287, -2.048, 10.396], [10.327, -4.412, 10.338], [2.116, -4.386, 10.24], [10.318, -7.837, 10.31], [2.116, -7.816, 10.164], [12.758, -6.157, 10.161], [4.506, -6.116, 10.238], [8.268, 0.005, 10.026], [0.092, -0.018, 10.002], [8.262, -4.082, 10.026], [0.065, -4.087, 10.0], [12.341, -8.213, 10.019], [4.172, -8.191, 9.996], [12.373, -4.111, 10.017], [4.191, -4.051, 9.998], [11.973, -2.061, 9.712], [3.751, -2.029, 9.696], [14.429, -3.766, 9.726], [6.211, -3.739, 9.729], [14.432, -0.302, 9.807], [6.201, -0.331, 9.748], [16.208, -6.141, 9.665], [8.045, -6.13, 9.6], [10.238, -6.141, 8.07], [2.035, -6.141, 8.07], [14.284, -6.141, 8.014], [6.082, -6.141, 8.014], [8.586, -3.769, 7.916], [0.383, -3.769, 7.916], [8.586, -0.325, 7.916], [0.383, -0.325, 7.916], [12.092, -4.418, 7.914], [3.889, -4.418, 7.914], [12.092, -7.863, 7.914], [3.889, -7.863, 7.914], [14.596, -2.047, 7.815], [6.393, -2.047, 7.815], [10.456, -2.051, 7.576], [2.253, -2.051, 7.576], [12.546, -2.051, 6.148], [4.343, -2.051, 6.148], [14.458, -4.208, 6.286], [6.255, -4.208, 6.286], [14.457, -8.082, 6.282], [6.254, -8.082, 6.282], [8.42, -6.143, 6.198], [0.217, -6.143, 6.198], [12.399, -8.124, 5.964], [4.196, -8.124, 5.964], [8.329, -0.016, 5.985], [0.126, -0.016, 5.985], [8.323, -4.082, 5.985], [0.12, -4.082, 5.985], [12.395, -4.167, 5.963], [4.192, -4.167, 5.963], [16.303, -2.052, 5.69], [8.1, -2.052, 5.69], [10.363, -3.95, 5.731], [2.16, -3.95, 5.731], [10.367, -0.163, 5.724], [2.164, -0.163, 5.724], [12.426, -6.146, 5.5], [4.224, -6.146, 5.5], [3.706, -8.352, 14.354], [4.319, -3.408, 14.361], [6.488, -8.747, 15.232], [5.337, -5.964, 15.366], [7.249, -3.432, 15.056], [9.473, -0.805, 15.074], [8.341, -6.229, 15.339], [10.177, -3.669, 15.182], [12.45, -0.639, 14.333], [11.351, -6.348, 15.316], [12.932, -3.866, 14.342], [14.984, -1.831, 15.257], [14.293, -6.642, 15.304], [16.12, -4.439, 14.354], [18.084, -2.344, 15.198], [16.844, -7.871, 14.377], [2.333, -5.566, 15.276], [3.247, -1.786, 17.704], [4.152, -4.659, 17.786], [6.109, -2.286, 17.773], [5.135, -7.636, 17.838], [7.056, -5.136, 17.847], [9.032, -2.693, 17.792], [8.08, -8.047, 17.816], [9.99, -5.572, 17.888], [11.954, -3.166, 17.635], [11.0, -8.482, 17.768], [12.912, -6.035, 17.875], [14.803, -3.69, 17.731], [13.85, -0.767, 17.806], [15.844, -6.541, 17.79], [17.671, -4.15, 17.776], [16.746, -1.236, 17.727], [2.284, -7.111, 17.806], [3.565, -8.117, 20.413], [4.53, -2.819, 20.413], [6.46, -8.599, 20.413], [5.495, -5.709, 20.413], [7.425, -3.301, 20.413], [9.355, -0.893, 20.413], [8.39, -6.191, 20.413], [10.32, -3.783, 20.413], [12.25, -1.375, 20.413], [11.285, -6.672, 20.413], [13.215, -4.264, 20.413], [15.145, -1.856, 20.413], [14.18, -7.154, 20.413], [16.11, -4.746, 20.413], [18.04, -2.338, 20.413], [17.075, -7.636, 20.413], [2.6, -5.228, 20.413], [3.243, -1.696, 23.198], [4.208, -4.585, 23.198], [6.138, -2.177, 23.198], [5.173, -7.475, 23.198], [7.103, -5.067, 23.198], [9.033, -2.659, 23.198], [8.068, -7.957, 23.198], [9.998, -5.548, 23.198], [11.928, -3.14, 23.198], [10.963, -8.438, 23.198], [12.893, -6.03, 23.198], [14.823, -3.622, 23.198], [13.858, -0.732, 23.198], [15.788, -6.512, 23.198], [17.718, -4.104, 23.198], [16.754, -1.214, 23.198], [2.278, -6.993, 23.198]]}, "run_times": ["search of a film's placings with PET-MAD (148 atoms): 242 s on 16 vCPUs (AMD EPYC).", "r²SCAN+rVV10 relaxation of a slab, 5 runs (68 to 148 atoms): 174 to 1,130 s each on 16 vCPUs (AMD EPYC, Intel Xeon).", "r²SCAN+rVV10 levels of a slab (148 atoms): 187 s on 16 vCPUs (Intel Xeon)."]}